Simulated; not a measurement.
{"material": "amorphous Sr₀.₉La₀.₁O₀.₉N₀.₁ on GaN", "family": "amorphous insulators on GaN and silicon carbide", "design": {"channel": "GaN", "host": "Sr", "guest": "La", "share": 0.1, "nitrogen": 0.1}, "what": "one cell of amorphous Sr₀.₉La₀.₁O₀.₉N₀.₁", "formula": "La5Sr45N5O45", "method": "Quenched from the melt with the learned potential PET-MAD, which also gave the vibrations, and relaxed with its cell in r²SCAN (our DFT code). The gap with vibrations is from one snapshot, so its difference from the gap at rest is noisy. A gap is at Γ. It passes over one filled level for every 20 anions, and up to as many empty ones that are spread over fewer than ten atoms. The optical permittivity is from r²SCAN in VASP.", "check_against_measurements": {"summary": "Barriers for holes were compared with 18 photoemission values from three groups, mostly of simple oxides on GaN. A change of insulator within one group's values was 0.63 eV off, against 1.03 eV for predicting no change, but among the metal oxides alone it was hardly better than predicting no change. Barriers for electrons failed the same check (1.6 eV off, no better than no change), and oxynitrides, the interface's own dipole and the other properties are unchecked.", "properties": {"barrier for holes": {"bar": "missed, with an error in a change of 0.63 eV, where 0.5 was allowed and predicting no change gives 1.03", "least_change_taken_as_resolved": "0.65 eV"}}, "failed": {"barrier for electrons": "an error in a change of 1.63 eV, against a bar of 0.50 and 1.60 for predicting no change"}}, "caveats": ["By our own rule, a cell is partly crystallised if its cations' strongest Bragg peak is over half a perfect crystal's. Glassy ones have 0.15 to 0.4 of it, and some lie between.", "The hybrid's gaps of these glasses can miss those of real films by about 2 eV either way. Silica's is 9.9 eV against a measured 8.9 (Afanas'ev and Stesmans, 2000), and MgO's barriers on GaN are 2.3 eV for holes and 0.1 for electrons, against a measured 1.2 and 2.8 (Supardan and colleagues, 2019)."], "caution": "Some of these results are doubtful; see the notes after them.", "quench_ps": 13.8, "partly_crystallised": false, "gap_ev": {"r2scan": 0.949, "hse06": 1.638, "dielectric_dependent_pbe0": 2.522, "dielectric_dependent_pbe0_with_vibrations": 2.462}, "cations": {"La": {"anions_around": 5.0, "median_bond_angstrom": 2.379}, "Sr": {"anions_around": 4.756, "median_bond_angstrom": 2.5}}, "largest_force_left_ev_angstrom": 0.049, "structure_from_learned_potential": {"lattice_angstrom": [[12.939, 0.0, 0.0], [0.0, 12.939, 0.0], [0.0, 0.0, 12.939]], "sites_fractional": [["Sr", 0.6288, 0.7024, 0.6757], ["Sr", 0.7734, 0.8713, 0.8785], ["Sr", 0.0009, 0.1729, 0.3918], ["O", 0.8931, 0.9486, 0.4727], ["Sr", 0.5238, 0.9205, 0.187], ["N", 0.9237, 0.9301, 0.7682], ["Sr", 0.0185, 0.0772, 0.1431], ["Sr", 0.8703, 0.3349, 0.6784], ["O", 0.3717, 0.9969, 0.2794], ["Sr", 0.1526, 0.5869, 0.9752], ["Sr", 0.0726, 0.4401, 0.4313], ["O", 0.7602, 0.2176, 0.038], ["O", 0.6322, 0.8719, 0.7537], ["O", 0.265, 0.5782, 0.6328], ["O", 0.5042, 0.4032, 0.8848], ["Sr", 0.0038, 0.8213, 0.0505], ["O", 0.0179, 0.4645, 0.8911], ["Sr", 0.5083, 0.0838, 0.4099], ["Sr", 0.0722, 0.9152, 0.4519], ["O", 0.4911, 0.5397, 0.0979], ["Sr", 0.7265, 0.7485, 0.108], ["Sr", 0.5785, 0.7811, 0.4231], ["O", 0.1073, 0.0789, 0.5469], ["O", 0.1716, 0.5006, 0.2862], ["O", 0.8654, 0.1248, 0.2482], ["O", 0.4187, 0.7167, 0.9278], ["O", 0.4147, 0.2272, 0.3255], ["Sr", 0.612, 0.4182, 0.7077], ["O", 0.9545, 0.3449, 0.3283], ["Sr", 0.0927, 0.5359, 0.7282], ["Sr", 0.0013, 0.0481, 0.8958], ["Sr", 0.5051, 0.8832, 0.9093], ["O", 0.6532, 0.2164, 0.4179], ["Sr", 0.1423, 0.3118, 0.898], ["O", 0.5151, 0.5783, 0.7346], ["O", 0.2887, 0.3189, 0.1586], ["Sr", 0.8687, 0.7817, 0.37], ["O", 0.4698, 0.7495, 0.5768], ["Sr", 0.8505, 0.5552, 0.8639], ["Sr", 0.3569, 0.4405, 0.7658], ["O", 0.0383, 0.7069, 0.4226], ["O", 0.9024, 0.7417, 0.185], ["O", 0.8755, 0.2118, 0.5259], ["Sr", 0.3925, 0.6983, 0.1123], ["La", 0.2359, 0.9158, 0.1779], ["O", 0.5783, 0.7422, 0.2298], ["Sr", 0.5897, 0.2543, 0.2432], ["Sr", 0.3521, 0.2526, 0.5806], ["Sr", 0.8688, 0.5858, 0.5579], ["O", 0.8914, 0.9697, 0.0289], ["Sr", 0.3705, 0.1535, 0.1583], ["Sr", 0.0736, 0.6506, 0.247], ["O", 0.6292, 0.0613, 0.2439], ["Sr", 0.5825, 0.5469, 0.259], ["O", 0.7501, 0.4408, 0.5788], ["N", 0.1985, 0.2958, 0.4382], ["Sr", 0.2411, 0.9932, 0.6586], ["Sr", 0.0347, 0.7866, 0.7197], ["O", 0.1314, 0.9645, 0.0299], ["N", 0.187, 0.7436, 0.1229], ["O", 0.4398, 0.5219, 0.3678], ["O", 0.0079, 0.4317, 0.6044], ["Sr", 0.7568, 0.0646, 0.3944], ["Sr", 0.853, 0.3052, 0.1801], ["O", 0.6529, 0.9132, 0.0368], ["O", 0.7055, 0.3981, 0.2682], ["La", 0.7523, 0.0555, 0.1092], ["Sr", 0.2542, 0.8485, 0.931], ["Sr", 0.9399, 0.0686, 0.6351], ["La", 0.77, 0.3406, 0.4316], ["Sr", 0.1045, 0.2616, 0.621], ["La", 0.3225, 0.3878, 0.3301], ["Sr", 0.8996, 0.2958, 0.9262], ["Sr", 0.2162, 0.6921, 0.4991], ["O", 0.3613, 0.9058, 0.7797], ["N", 0.027, 0.2449, 0.0563], ["O", 0.123, 0.0204, 0.2945], ["Sr", 0.2574, 0.1074, 0.3995], ["Sr", 0.4415, 0.5522, 0.5485], ["O", 0.242, 0.2921, 0.7323], ["O", 0.5012, 0.247, 0.0723], ["Sr", 0.6218, 0.273, 0.9336], ["O", 0.7581, 0.3859, 0.8322], ["N", 0.7406, 0.7212, 0.5047], ["O", 0.3759, 0.0659, 0.5515], ["O", 0.9839, 0.2051, 0.7776], ["La", 0.4018, 0.3987, 0.0379], ["Sr", 0.4923, 0.9325, 0.6349], ["O", 0.1738, 0.8369, 0.5918], ["O", 0.9279, 0.6351, 0.7198], ["O", 0.1562, 0.7099, 0.8429], ["Sr", 0.7674, 0.8871, 0.5979], ["O", 0.263, 0.4512, 0.9328], ["O", 0.6224, 0.9518, 0.49], ["Sr", 0.1117, 0.348, 0.1884], ["Sr", 0.556, 0.589, 0.9199], ["Sr", 0.3511, 0.7143, 0.7415], ["O", 0.3822, 0.9018, 0.067], ["O", 0.7301, 0.6826, 0.9341], ["O", 0.4603, 0.3831, 0.6169]]}, "structure_after_r2scan": {"lattice_angstrom": [[12.894, 0.082, 0.12], [0.082, 13.082, -0.074], [0.12, -0.074, 12.873]], "sites_fractional": [["Sr", 0.6431, 0.7013, 0.6718], ["Sr", 0.7712, 0.8697, 0.8779], ["Sr", 0.9879, 0.1601, 0.3928], ["O", 0.8957, 0.9634, 0.4687], ["Sr", 0.521, 0.9169, 0.1868], ["N", 0.915, 0.9364, 0.7625], ["Sr", 0.014, 0.0671, 0.143], ["Sr", 0.8747, 0.3458, 0.678], ["O", 0.3693, 0.9934, 0.2845], ["Sr", 0.1423, 0.5771, 0.9899], ["Sr", 0.0699, 0.4323, 0.4239], ["O", 0.7592, 0.2145, 0.0327], ["O", 0.6307, 0.8703, 0.7501], ["O", 0.2671, 0.5885, 0.6465], ["O", 0.5019, 0.4049, 0.8822], ["Sr", 0.0128, 0.8123, 0.0417], ["O", 0.016, 0.4603, 0.8936], ["Sr", 0.5029, 0.0797, 0.4067], ["Sr", 0.0754, 0.92, 0.4587], ["O", 0.4859, 0.5347, 0.0972], ["Sr", 0.733, 0.753, 0.1087], ["Sr", 0.5884, 0.7805, 0.4207], ["O", 0.1094, 0.0841, 0.5476], ["O", 0.1612, 0.4895, 0.2689], ["O", 0.8571, 0.1199, 0.2441], ["O", 0.4188, 0.7173, 0.9283], ["O", 0.4144, 0.2234, 0.322], ["Sr", 0.6141, 0.4232, 0.7079], ["O", 0.9515, 0.3304, 0.3287], ["Sr", 0.0925, 0.5378, 0.7326], ["Sr", 0.9967, 0.0466, 0.8996], ["Sr", 0.5027, 0.8834, 0.9109], ["O", 0.65, 0.2154, 0.4179], ["Sr", 0.1434, 0.3064, 0.8949], ["O", 0.5223, 0.5836, 0.7333], ["O", 0.2862, 0.3044, 0.1501], ["Sr", 0.8786, 0.7901, 0.3683], ["O", 0.4779, 0.7476, 0.5735], ["Sr", 0.8523, 0.5586, 0.8672], ["Sr", 0.3562, 0.4436, 0.7653], ["O", 0.0452, 0.7155, 0.4276], ["O", 0.9098, 0.734, 0.1847], ["O", 0.8718, 0.2196, 0.5334], ["Sr", 0.3943, 0.6969, 0.1159], ["La", 0.2351, 0.9179, 0.1796], ["O", 0.5795, 0.7389, 0.2263], ["Sr", 0.5891, 0.2519, 0.2427], ["Sr", 0.3624, 0.2561, 0.5753], ["Sr", 0.876, 0.5905, 0.5525], ["O", 0.8869, 0.9592, 0.0286], ["Sr", 0.3764, 0.1466, 0.1533], ["Sr", 0.0803, 0.6534, 0.252], ["O", 0.6227, 0.0585, 0.2409], ["Sr", 0.5823, 0.5429, 0.2542], ["O", 0.7539, 0.4493, 0.5781], ["N", 0.2078, 0.3025, 0.439], ["Sr", 0.241, 0.9986, 0.6654], ["Sr", 0.0281, 0.7903, 0.7283], ["O", 0.1292, 0.9593, 0.0268], ["N", 0.1975, 0.7466, 0.1324], ["O", 0.4388, 0.5153, 0.3657], ["O", 0.0153, 0.4374, 0.6037], ["Sr", 0.7489, 0.063, 0.3909], ["Sr", 0.8517, 0.2959, 0.1784], ["O", 0.649, 0.9133, 0.0349], ["O", 0.7044, 0.394, 0.2673], ["La", 0.7476, 0.0542, 0.1025], ["Sr", 0.253, 0.8392, 0.9345], ["Sr", 0.9398, 0.0791, 0.6396], ["La", 0.7656, 0.3394, 0.4333], ["Sr", 0.1106, 0.2662, 0.6166], ["La", 0.3221, 0.3838, 0.3219], ["Sr", 0.9009, 0.2969, 0.925], ["Sr", 0.2169, 0.6996, 0.5094], ["O", 0.361, 0.9032, 0.7795], ["N", 0.0218, 0.2317, 0.0521], ["O", 0.1178, 0.0252, 0.2977], ["Sr", 0.2532, 0.1118, 0.4005], ["Sr", 0.444, 0.552, 0.5455], ["O", 0.2478, 0.2937, 0.7286], ["O", 0.5024, 0.2481, 0.069], ["Sr", 0.6245, 0.2788, 0.9319], ["O", 0.7587, 0.3929, 0.835], ["N", 0.7523, 0.7317, 0.5033], ["O", 0.375, 0.0673, 0.554], ["O", 0.9902, 0.2102, 0.7762], ["La", 0.3973, 0.3956, 0.0356], ["Sr", 0.4929, 0.9307, 0.6316], ["O", 0.1708, 0.8431, 0.6024], ["O", 0.9268, 0.6356, 0.7189], ["O", 0.108, 0.7219, 0.8853], ["Sr", 0.7709, 0.8971, 0.5983], ["O", 0.2579, 0.4506, 0.9312], ["O", 0.621, 0.9516, 0.4864], ["Sr", 0.1095, 0.3305, 0.186], ["Sr", 0.557, 0.5879, 0.9219], ["Sr", 0.3745, 0.715, 0.7376], ["O", 0.3812, 0.9097, 0.0652], ["O", 0.7289, 0.6841, 0.9355], ["O", 0.4644, 0.3884, 0.6165]]}, "notes_on_the_results": {"known_limit": "Against 12 measured cases on GaN and SiC, ten of this method's conduction edges were within about 0.8 eV, as often high as low. MgO's was about 3 eV too low, and that of an oxide of Al and Ti 1.5 eV too high. So a change in the barrier for electrons between insulators was no better than predicting none. "}, "run_times": ["r²SCAN and HSE06 on the channel's crystal in our DFT code (4 atoms): 11 s on 16 vCPUs (Intel Xeon).", "melt, quench and vibrations of the glass with PET-MAD, 6 runs (100 atoms): 1,934 to 2,288 s each on 4 vCPUs (AMD EPYC).", "r²SCAN relaxation of the glass in our DFT code, 5 runs (100 atoms): 324 to 1,024 s each on 16 vCPUs (Intel Xeon).", "levels of the glass in our DFT code, once with HSE06 and twice with dielectric-dependent PBE0, 5 runs (100 atoms): 386 to 918 s each on 16 vCPUs (AMD EPYC, Intel Xeon).", "r²SCAN relaxation of the glass in our DFT code, with no result: 416 s on 16 vCPUs (Intel Xeon).", "melt and quench of the insulator on the channel with PET-MAD, 10 runs (282 atoms): 1,348 to 2,188 s each on 16 vCPUs (AMD EPYC).", "r²SCAN relaxation of the stack in our DFT code, 10 runs (372 atoms): 575 to 3,133 s each on 16 vCPUs (Intel Xeon)."]}